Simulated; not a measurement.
{"formula": "La2Ni4Ga3Al", "space_group": "P-4m2", "property": "orbital make-up of the electronic states", "method": {"name": "r²SCAN, with Löwdin's projections of the states", "program": "our DFT code", "known_error": "In our tests on 61 crystals, our DFT code and VASP agreed within 0.05 eV on a centre and 1 point on a share nine times in ten, but another choice of orbitals often changes a share by 10 to 60% of itself, and typically moves a centre by 0.1 eV, or by 0.3 for an early metal's d and 0.7 for a metal's p."}, "notes": ["Our DFT code projects the states on free atoms' orbitals, made orthogonal by Löwdin's method, and our own script averages over energy, so counts and shares are approximate.", "A shell's centre is the mean energy of the middle 80% of its filled states, over all its element's atoms, and its marks are the means around their 10% and 90% points. Its count includes its share of the bonds, so a formally empty shell has one too.", "Energies are from the Fermi level, and states are counted down to −12 eV, or −17 for La 5d, Ga 4s, Ga 4p and Al 3p. A shell may have gaps between its marks, so its centre is a mean and needn't be a level. Weight in a distant band can pull a mark far out, and the centre too.", "Densities of states are of both spins, and are converged to about 5%, except beside narrow peaks and in dips. Those at the Fermi level are averaged over about 0.1 eV, so beside a steep edge they take in its tail.", "The rest of the states lies in shells that aren't named, such as most elements' outer s, or in no orbital, as between the atoms. Most metals' empty p shells aren't projected on, so their neighbours' counts and shares take in part of that weight.", "The d shell of La is wide enough to take in part of the neighbours' states, so its weight in the filled states and at the Fermi level can be too high.", "The f shell of La is empty in the free atom, so its count is mixed in from other states, and its weight in the filled states and at the Fermi level depends much on the projection."], "caution": "The crystal's structure or ground state is in some doubt; see the notes after the results.", "values": {"filled_shells": {"La 5d": {"electrons_per_atom": 2.2, "centre_eV": -2.59, "lower_mark_eV": -6.7, "upper_mark_eV": -0.3}, "La 4f": {"electrons_per_atom": 0.2, "centre_eV": -1.68, "lower_mark_eV": -4.2, "upper_mark_eV": -0.2}, "Ni 3d": {"electrons_per_atom": 8.9, "centre_eV": -1.85, "lower_mark_eV": -2.9, "upper_mark_eV": -1.0}, "Ga 4s": {"electrons_per_atom": 1.2, "centre_eV": -6.7, "lower_mark_eV": -8.3, "upper_mark_eV": -2.8}, "Ga 4p": {"electrons_per_atom": 2.4, "centre_eV": -2.73, "lower_mark_eV": -7.1, "upper_mark_eV": -0.5}, "Al 3p": {"electrons_per_atom": 2.1, "centre_eV": -3.02, "lower_mark_eV": -8.6, "upper_mark_eV": -0.4}}, "states_at_the_fermi_level_per_eV_per_atom": 0.73, "mean_states_per_eV_per_atom_in_ranges_from_the_fermi_level": {"−1.5 to 0 eV": 0.84, "−0.3 to 0 eV": 0.78, "0 to 0.3 eV": 0.76, "0 to 1.5 eV": 0.53}, "shares_at_the_fermi_level_percent": {"Ni 3d": 32, "Ga 4p": 26, "La 5d": 23, "Al 3p": 8, "La 4f": 2, "Ga 4s": 2, "the rest": 8}, "states_at_the_fermi_level_per_eV_per_atom_of_its_element": {"La 5d": 0.82, "La 4f": 0.084, "Ni 3d": 0.58, "Ga 4s": 0.053, "Ga 4p": 0.62, "Al 3p": 0.57}}, "structure": {"cell": {"a": 4.228, "c": 9.721}, "sites": [["La", "2g", 0, 0.5, 0.2427], ["Ni", "1a", 0, 0, 0], ["Ni", "1b", 0.5, 0.5, 0], ["Ni", "2g", 0, 0.5, 0.6306], ["Ga", "1c", 0.5, 0.5, 0.5], ["Ga", "2g", 0, 0.5, 0.8826], ["Al", "1d", 0, 0, 0.5]], "relaxed_in": "r²SCAN", "starting_structure": "a calculated one from the Alexandria database"}, "ground_state": {"method": "r²SCAN", "program": "our DFT code", "energy_above_hull_meV_per_atom": 50, "magnetic_order": "none", "kind_of_order_is_decided_in_this_method": false}, "notes_on_the_results": {"notes": ["Within 1.5 eV of the Fermi level the density of states, per eV and atom and averaged over about 0.1 eV, is highest (2.99) at the lower end of that range. Within 1.5 eV of the Fermi level it is lowest (0.34) at the upper end of that range.", "The remaining notes are on the crystal's structure and ground state.", "The magnetic order is undecided, since the lowest states are too close to rank with confidence."]}, "run_times": {"this_property": ["Our DFT code, r²SCAN single point with density of states (10 atoms, 324 k-points, 1,792-point k-mesh for the density of states): 34 s on 16 vCPUs (AMD EPYC)."]}}